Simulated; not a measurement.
{"formula": "La2SiO4Se", "space_group": "Pbcm", "property": "band gap under pressure", "method": {"name": "r²SCAN, from cells of slightly less and more volume with the shape and atoms relaxed, at 0 K", "program": "dft", "known_error": "In our tests of r²SCAN on nine mostly stiff crystals without moments, the gap's dE/d ln V was on average 1.0 eV from the measured one and its dE/dP 7 meV per GPa, though a soft crystal's error per GPa can be many times that."}, "notes": ["The remaining notes are on the crystal's structure and ground state.", "The gap in r²SCAN is typically 20 to 30% too narrow, by our tests."], "structure": {"cell": {"a": 6.303, "b": 7.346, "c": 11.221}, "sites": [["La", "4c", 0.1067, 0.25, 0], ["La", "4d", 0.3754, 0.5381, 0.25], ["Si", "4c", 0.6114, 0.25, 0], ["O", "8e", 0.2341, 0.5789, 0.0325], ["O", "8e", 0.4529, 0.2313, 0.6154], ["Se", "4d", 0.0803, 0.8989, 0.25]], "relaxed_in": "r²SCAN", "starting_structure": "a calculated one from the Materials Project"}, "values": {"gap_slope_with_pressure_meV_per_GPa": 37.7, "gap_slope_with_log_volume_eV": -3.9, "least_direct_gap_slope_with_log_volume_eV": -4.68, "hydrostatic_bulk_modulus_GPa": 103}, "ground_state": {"method": "r²SCAN", "program": "dft", "energy_above_hull_meV_per_atom": 0, "band_gap_eV": 2.89, "magnetic_order": "none"}, "notes_on_the_results": {"notes": ["With 2% less and more volume (steps of 0.02 in ln V), and the shape and atoms relaxed, the pressure changes by +2.19 and −1.95 GPa, which is a bulk modulus of 103 GPa. Each 1% of volume changes a by 0.30%, b by 0.34% and c by 0.36%.", "The r²SCAN gap changes by +77 meV when squeezed and by −79 meV when stretched, so dE/d ln V is −3.90 eV and dE/dP is 37.7 meV per GPa.", "The least direct gap changes by +92 meV when squeezed and by −96 meV when stretched, so its dE/d ln V is −4.68 eV and its dE/dP is 45.3 meV per GPa."]}, "run_times": {"this_property": ["r²SCAN relaxation in a fixed cell, 6 runs (32 atoms, 90 k-points): from 25 s (1 step) to 73 s (5 steps) on 16 vCPUs (AMD EPYC), summing to 4.6 min.", "r²SCAN single point with band energies, 3 runs (32 atoms, bands at 34 k-points): from 17 s (16 k-points) to 27 s (18 k-points) on 16 vCPUs (AMD EPYC), summing to 67 s.", "Together these used 92 vCPU-minutes."]}}